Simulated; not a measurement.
{"formula": "KF", "space_group": "Fm-3m", "property": "relaxed structure and ground state", "method": {"name": "revPBE", "program": "dft", "in_general": "The crystal is relaxed with density functional theory in a plane-wave PAW code, using revPBE, a GGA functional, with spin. DFT starts from a learned potential's guess (PET-MAD or PET-OMat) where that lies near the starting structure, and from the starting structure too where the guess goes far. A few collinear magnetic orders are tried wherever a moment survives, and the relaxation keeps the starting symmetry unless such an order lowers it. All this is at 0 K, for perfectly ordered crystals, without zero-point energy, spin–orbit coupling, a Hubbard U or long-range dispersion forces."}, "values": {"volume_Å3_per_atom": 21.41, "density_g_per_cm3": 2.25, "formation_energy_eV_per_atom": -2.623, "band_gap_eV": 5.91, "least_direct_gap_eV": 5.91, "magnetic_order": "none"}, "structure": {"cell": {"a": 5.554}, "sites": [["K", "4a", 0, 0, 0], ["F", "4b", 0.5, 0.5, 0.5]], "relaxed_in": "revPBE", "starting_structure": "a measured one from the Crystallography Open Database", "before_relaxation": {"space_group": "Fm-3m", "cell": {"a": 5.347}, "sites": [["K", "4a", 0, 0, 0], ["F", "4b", 0.5, 0.5, 0.5]]}}, "measured": ["Measured at an unlisted temperature: a = 5.347 Å (Wyckoff, Crystal Structures, volume 1, 1963; COD 9008652). The relaxed volume is 12.1% larger."], "notes_on_the_results": {"notes": ["Relaxed KF: space group Fm-3m, 2 atoms in the primitive cell, 21.41 Å³ per atom, 2.25 g/cm³", "Neighbours: K has 6 F at 2.78 Å [KF₆ octahedron]. F has 6 K at 2.78 Å. The shortest K–K distance is 3.93 Å.", "Formation energy: −2.623 eV per atom, from bcc K (space group Im-3m) and F₂ molecules.", "Magnetism: no moments survive from a start with parallel spins.", "Band gap (revPBE): 5.91 eV, direct, at Γ."]}, "run_times": {"this_calculation": ["revPBE single point, 2 runs (2 atoms): 1 s (6×6×6 k-mesh, spin-polarised) and 1 s (1,024 k-points) on 4 vCPUs (Intel Xeon).", "revPBE relaxation (2 atoms, 6×6×6 k-mesh, 5 steps): 2 s on 4 vCPUs (Intel Xeon).", "revPBE single point with band energies, 2 runs (2 atoms, 6×6×6 k-mesh): 1 s (bands at 68 k-points) and 1 s (bands at 2 k-points) on 4 vCPUs (Intel Xeon).", "Together these used 24 vCPU-seconds."]}}